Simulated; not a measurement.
{"formula": "Rb2Cu(H2P2O7)2·2H2O", "space_group": "P-1", "property": "vacancy", "of": {"defect": "H vacancy", "site": ["H", "2i", 0.2477, 0.4557, 0.0287], "charge": 0}, "method": {"name": "r²SCAN supercell, relaxed in a fixed cell", "program": "dft", "known_error": "In 25 pure metals the vacancy's energy was 0.3 eV from the measured one on average and up to 1.1 eV off, and five vacancies other than O's in compounds with a gap were 0.2 to 1.1 eV too low; no alloy or metallic compound was checked, and of magnetic compounds only two oxides, whose O vacancies were 0.3 and 0.9 eV too high."}, "notes": ["It is in a ferromagnetic supercell of 93 atoms that repeats every 10.2 Å.", "In the compound the chemical potential of H is at most its element's, and wherever it is lower, the vacancy costs less by as much.", "This functional tends to spread holes that may really be localised, with a distortion and a deep level, and no starting structure was made to localise a single one.", "Only the neutral defect was calculated, though in a crystal with a gap a charged one may cost less.", "An element's sites are numbered in the order in which the structure lists them.", "The remaining notes are on the crystal's structure and ground state.", "r²SCAN can choose the wrong magnetic order, or give one to a crystal that really has none."], "caution": "The crystal's structure or ground state is in some doubt; see the notes after the results.", "values": {"formation_energy_with_its_atom_put_in_its_element_eV": 2.19, "the_same_with_no_atom_moved_eV": 2.85, "element_as": "H₂ molecules", "change_of_net_moment_muB": 1.0}, "structure": {"cell": {"a": 6.887, "b": 7.458, "c": 7.827, "alpha": 83.72, "beta": 71.87, "gamma": 84.32}, "sites": [["Rb", "2i", 0.3906, 0.7738, 0.2205], ["Cu", "1a", 0, 0, 0], ["H", "2i", 0.1154, 0.3164, 0.7636], ["H", "2i", 0.132, 0.1864, 0.6157], ["H", "2i", 0.2477, 0.4557, 0.0287], ["H", "2i", 0.4457, 0.2298, 0.3952], ["P", "2i", 0.1734, 0.2302, 0.2334], ["P", "2i", 0.2472, 0.6885, 0.7577], ["O", "2i", 0.0552, 0.2133, 0.7385], ["O", "2i", 0.0659, 0.7284, 0.6657], ["O", "2i", 0.1969, 0.1136, 0.0815], ["O", "2i", 0.2312, 0.8286, 0.887], ["O", "2i", 0.2391, 0.4956, 0.8388], ["O", "2i", 0.2648, 0.4162, 0.1536], ["O", "2i", 0.264, 0.1497, 0.3781], ["O", "2i", 0.435, 0.7122, 0.5854]], "relaxed_in": "r²SCAN", "starting_structure": "a calculated one from the Materials Project"}, "ground_state": {"method": "r²SCAN", "program": "dft", "energy_above_hull_meV_per_atom": 5, "magnetic_order": "ferromagnetic", "kind_of_order_is_decided_in_this_method": false}, "notes_on_the_results": {"notes": ["Of the sites that DFT relaxed, the cheapest is H3.", "Relaxing moves the nearest atom, O, by 0.19 Å outwards.", "The crystal's gap in r²SCAN is 1.47 eV, and the vacancy leaves 3.0 empty states in it, about 0.9 eV above the valence band, and 1.0 holes in the valence band or near it. Electrons or holes crowd the band of so small a cell, and an estimate of that, 0.24 eV, has been taken off the energy. Even so, the vacancy's energy can lie 0.5 eV from a lone one's.", "A learned potential (PET-OMat) gave DFT its first guesses, and found no other low minimum by pushing the atoms around this vacancy. From the undistorted crystal, DFT reached the same energy. Also relaxed: H4, 0.03 eV higher (its largest move is H's 0.49 Å and its shortest new contact is H–O at 1.04 Å); H2, 0.37 eV higher (its largest move is O's 0.50 Å and its shortest new contact is Cu–O at 1.92 Å); H1, 0.42 eV higher (its largest move is H's 0.70 Å and its shortest new contact is Cu–O at 1.92 Å).", "The remaining notes are on the crystal's structure and ground state.", "The magnetic order is undecided, since the lowest states are too close to rank with confidence.", "Without a U, the gap in r²SCAN of a compound with moments on an open d shell can be several times too narrow."]}, "run_times": {"this_property": ["The learned potential PET-OMat, relaxations of a supercell with a vacancy (92 atoms, 4 defect positions): 6.2 min on 16 vCPUs (AMD EPYC).", "r²SCAN relaxation in a fixed cell, 9 runs (6 k-points, spin-polarised): from 56 s (92 atoms, 8 steps) to 2.0 min (92 atoms, 16 steps) on 16 vCPUs (AMD EPYC), summing to 12 min.", "r²SCAN single point, 13 runs (spin-polarised): from 14 s (31 atoms, 18 k-points) to 75 s (92 atoms, 18 k-points) on 16 vCPUs (AMD EPYC), summing to 8.2 min.", "Together these used 7.2 vCPU-hours.", "Its runs, timed or not, include those on the perfect crystal, but not any shared ones behind its element's energy."]}}